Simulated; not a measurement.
{"material": "ZrO2 with Ga on 6.25% of the cation sites and V on 6.25% of the cation sites, stress-free", "series": ["ZrO2 with 2 Ga on cation sites and 2 X on cation sites, in a cell of 32 formula units, stress-free: the element X changes", "Fluorite oxides with 2 Ga on cation sites and 2 V on cation sites, in a cell of 32 formula units, stress-free: the host changes", "ZrO2 with 2 X on cation sites and 2 V on cation sites, in a cell of 32 formula units, stress-free: the element X changes", "ZrO2 with n Ga on cation sites and n V on cation sites, in a cell of 32 formula units, stress-free: the number n changes"], "method": "Plane-wave PAW DFT in our DFT code, with static nuclei, in a neutral periodic cell of 32 formula units, Zr28Ga2V2O64. Structures were searched with the learned potential PET-MAD, which also proposed the steps, and relaxed on r²SCAN+rVV10's forces at the k-point (¼, ¼, ¼). Values in r²SCAN, PBEsol and LDA are each relaxed again in that functional, on its own lattice, and HSE06's are single points on the r²SCAN+rVV10 structures. Energies, gaps and charges are taken on four k-points that include Γ, after a search for lower electronic states, which also tries spin in the main method, and in the others if the gap is narrow. A gap is between the last filled and the first empty level there, a defect's included. The smooth cutoff is centred at 570 eV, or 510 eV in HSE06. The cell's edges are free and its angles held, but for the monoclinic phase's own. The polar phase's long axis is a, its polar and spacer layers alternate along b, and its polar axis is c. Space groups are those of the pure oxides. Each phase was tested for a plateau by relaxing its atoms further, towards 0.001 eV/Å, and then its cell if they moved, and any fall of over 0.5 meV per formula unit was kept. The cations are in one fixed quasi-random arrangement. Coordinations are Hoppe's effective ones, with their weighted bond lengths. The search for the tetragonal phase leans against forms in which Hf and Zr lose their eighth bond, and of two searches for a sevenfold phase, one that keeps it whole is preferred to one that half collapses. Two cells' levels are lined up by the mean electrostatic potential at their O atoms. There is no vibrational, surface or interface energy.", "known_errors": ["The checks against measurements give mean differences, for r²SCAN+rVV10 unless another method is named. Our marks were set beforehand. A value's is in brackets, and changes between compositions or stresses have to be within 50% of their size, with 80% going the right way.", "The polar phase's lattice constants, against measured ones of HfO2 with Ce, Y or Zr and of ZrO2: 0.6% off on 16 values (mark 1%). This met our marks.", "The HSE06 gap, against a film of Hf0.5Zr0.5O2: 6% too high on 1 value (mark 10%). This met our marks.", "The tetragonal phase's energy over the monoclinic's at 0 K, against the heats of that change in hot HfO2 and ZrO2: 28% too high on 2 values (mark 30%); the change is 98% off. This missed our marks.", "Whether the dopants with which one lab found a high remanent polarisation (Y, La, Sr, Ba, Nd, Sm and Er) favour polar over monoclinic HfO2, at 6.25%, more than those with a low one (Al, Ga, In, Mg, Co and Ni): 42 of 42 pairs go the right way. This met our marks. The order within either group wasn't tested.", "Which way HfO2's phases move with more Y, Sr, Ba, Mg or Ce, against experiment: 5 of 6 go the right way. This met our marks. The wrong one is Mg's.", "Other dopants weren't checked, nor the effects of vacancies or strain.", "VASP's r²SCAN+rVV10 differs by 6% on 23 energies (of 36 meV per formula unit on average).", "In undoped crystals, on 33 energies (of 47 meV per formula unit on average), the differences from the RPA are 6% for r²SCAN+rVV10, 33% for r²SCAN, 13% for PBEsol, 35% for LDA and 50% for HSE06.", "A doped cell's stress-free phases are searched twice, the second time harder. So a lower form may remain.", "Another quasi-random arrangement of the dopants changed 84 energies between phases by 24% on average, and 28 meV per formula unit at most."], "doubts": ["Some of these results are doubtful; see the notes after them."], "energy_over_the_monoclinic_phase_meV_per_formula_unit": {"antipolar orthorhombic (Pbca)": {"r²SCAN+rVV10": 43.7, "r²SCAN": 69.0, "PBEsol": 57.5, "LDA": 37.2, "HSE06": 92.8, "methods_agree_on_the_sign": "yes"}, "tetragonal (P4₂/nmc)": {"r²SCAN+rVV10": -7.1, "r²SCAN": 7.3, "PBEsol": 11.9, "LDA": -4.1, "HSE06": 15.8, "methods_agree_on_the_sign": "no"}}, "lowest_of_these": {"r²SCAN+rVV10": "tetragonal", "r²SCAN": "monoclinic", "PBEsol": "monoclinic", "LDA": "tetragonal", "HSE06": "monoclinic"}, "r²SCAN+rVV10_over_the_polar_phase_in_two_other_quasi_random_arrangements_searched_once_meV_per_formula_unit": ["no polar phase was found", {"monoclinic": -14.3, "antipolar": 11.5, "tetragonal": -20.4}], "phases": {"polar orthorhombic (Pca2₁)": {"search": "PET-MAD relaxed 51 starts, of which 5 kept this phase, and r²SCAN+rVV10 refined 4.", "not_found": "In r²SCAN+rVV10 it relaxed to a structure nearer to the tetragonal phase. It ended 0.28 Å rms from the pure tetragonal phase, with 0 atoms over 0.7 Å from its sites, and 10% of the way to the antipolar phase. That end lies at -1.2 meV per formula unit from the monoclinic phase."}, "monoclinic (P2₁/c)": {"search": "PET-MAD relaxed 51 starts, of which 51 kept this phase, and r²SCAN+rVV10 refined 2.", "r²SCAN+rVV10": {"a_b_c_A": [5.348, 5.11, 5.142], "angles_deg": [90.0, 90.0, 98.3], "volume_per_cation_site_A3": 34.76, "by_element": {"Ga": {"coordination": 4.8, "bond_A": 1.944, "bader_charge_e": 2.0}, "Zr": {"coordination": 6.5, "bond_A": 2.129, "bader_charge_e": 2.68}, "V": {"coordination": 4.3, "bond_A": 1.811, "bader_charge_e": 2.36}, "O": {"coordination": 3.1, "bond_A": 2.085, "bader_charge_e": -1.31}}}, "r²SCAN": {"a_b_c_A": [5.367, 5.126, 5.15], "angles_deg": [90.0, 90.0, 98.4]}, "PBEsol": {"a_b_c_A": [5.322, 5.099, 5.149], "angles_deg": [90.0, 90.0, 98.8]}, "LDA": {"a_b_c_A": [5.259, 5.053, 5.123], "angles_deg": [90.0, 90.0, 98.8]}, "gap_eV": {"r²SCAN+rVV10": 2.31, "r²SCAN": 2.35, "PBEsol": 2.01, "LDA": 1.98, "HSE06": 3.46}}, "antipolar orthorhombic (Pbca)": {"search": "PET-MAD relaxed 51 starts, of which 51 kept this phase, and r²SCAN+rVV10 refined 2.", "r²SCAN+rVV10": {"a_b_c_A": [5.217, 4.988, 5.057], "volume_per_cation_site_A3": 32.91, "by_element": {"Ga": {"coordination": 5.7, "bond_A": 2.032, "bader_charge_e": 2.02}, "Zr": {"coordination": 6.8, "bond_A": 2.143, "bader_charge_e": 2.69}, "V": {"coordination": 5.2, "bond_A": 1.904, "bader_charge_e": 2.34}, "O": {"coordination": 3.3, "bond_A": 2.11, "bader_charge_e": -1.31}}}, "r²SCAN": {"a_b_c_A": [5.227, 5.003, 5.073]}, "PBEsol": {"a_b_c_A": [5.207, 4.981, 5.047]}, "LDA": {"a_b_c_A": [5.168, 4.944, 5.004]}, "gap_eV": {"r²SCAN+rVV10": 2.03, "r²SCAN": 2.03, "PBEsol": 1.79, "LDA": 1.78, "HSE06": 3.2}}, "tetragonal (P4₂/nmc)": {"search": "PET-MAD relaxed 99 starts, of which 99 kept this phase, and r²SCAN+rVV10 refined 8.", "r²SCAN+rVV10": {"a_b_c_A": [5.219, 5.085, 5.072], "volume_per_cation_site_A3": 33.65, "by_element": {"Ga": {"coordination": 4.9, "bond_A": 1.935, "bader_charge_e": 2.0}, "Zr": {"coordination": 6.5, "bond_A": 2.143, "bader_charge_e": 2.7}, "V": {"coordination": 4.0, "bond_A": 1.735, "bader_charge_e": 2.31}, "O": {"coordination": 3.0, "bond_A": 2.076, "bader_charge_e": -1.31}}, "rms_shift_from_the_pure_phase_A": 0.3, "share_of_Hf_and_Zr_with_eight_bonds_of_those_that_vacancies_allow": 0.61}, "r²SCAN": {"a_b_c_A": [5.241, 5.097, 5.083]}, "PBEsol": {"a_b_c_A": [5.201, 5.079, 5.062]}, "LDA": {"a_b_c_A": [5.143, 5.04, 5.025]}, "gap_eV": {"r²SCAN+rVV10": 2.87, "r²SCAN": 2.89, "PBEsol": 2.55, "LDA": 2.52, "HSE06": 4.05}}, "non-polar orthorhombic (Pbcn)": {"search": "PET-MAD relaxed 27 starts, of which 0 kept this phase, and r²SCAN+rVV10 refined 2.", "not_found": "In r²SCAN+rVV10 it relaxed to a structure nearer to the tetragonal phase. It ended 0.28 Å rms from the pure tetragonal phase, with 0 atoms over 0.7 Å from its sites, and 10% of the way to the antipolar phase. That end lies at -1.2 meV per formula unit from the monoclinic phase."}}, "r²SCAN+rVV10_structure_of_the_polar_start's_end": {"cell_A": [[10.454, 0.0, 0.0], [0.0, 10.133, 0.0], [0.0, 0.0, 10.129]], "fractional_positions": {"Ga": "0.0116 0.0003 0.0259; 0.5271 0.4966 0.5364", "Zr": "0.0075 0.0210 0.5040; 0.9892 0.2362 0.2476; 0.0023 0.2501 0.7661; 0.0060 0.4900 0.0233; 0.0019 0.5036 0.5088; 0.9862 0.7598 0.2678; 0.9982 0.7597 0.7740; 0.2629 0.0154 0.2676; 0.2449 0.0010 0.7610; 0.2430 0.2369 0.0160; 0.2640 0.2646 0.5277; 0.2371 0.5075 0.7669; 0.2478 0.7475 0.0168; 0.2311 0.7648 0.5036; 0.4984 0.0022 0.0278; 0.4927 0.9901 0.5282; 0.5083 0.2596 0.2903; 0.4916 0.2555 0.7804; 0.5002 0.5097 0.0211; 0.5044 0.7371 0.2814; 0.7380 0.9934 0.2786; 0.7574 0.0044 0.7915; 0.7332 0.2479 0.0219; 0.7431 0.2286 0.5319; 0.7552 0.4934 0.2671; 0.7642 0.4943 0.7607; 0.7540 0.7525 0.0198; 0.7572 0.7450 0.5314", "V": "0.2540 0.5138 0.2741; 0.4864 0.7335 0.7684", "O": "0.1387 0.1085 0.1447; 0.1091 0.1585 0.3947; 0.1492 0.1331 0.6448; 0.0953 0.1145 0.8984; 0.1052 0.3536 0.1312; 0.1824 0.4140 0.3904; 0.1040 0.3791 0.6299; 0.1529 0.3621 0.8834; 0.1630 0.6046 0.1565; 0.0871 0.6521 0.4034; 0.1559 0.6386 0.6451; 0.0965 0.6209 0.9010; 0.0832 0.8494 0.1145; 0.1397 0.8967 0.3747; 0.0859 0.8805 0.6264; 0.1647 0.8538 0.8650; 0.3931 0.1510 0.1507; 0.3577 0.1270 0.4039; 0.4006 0.1268 0.6501; 0.3477 0.1032 0.9001; 0.3547 0.4137 0.1882; 0.4296 0.3678 0.4442; 0.3449 0.3658 0.6839; 0.4047 0.3494 0.9395; 0.4101 0.6615 0.1244; 0.3345 0.6285 0.3727; 0.4142 0.6205 0.6491; 0.3462 0.6028 0.8989; 0.3325 0.9072 0.1130; 0.3906 0.8720 0.3830; 0.3364 0.8849 0.6251; 0.4132 0.8470 0.8763; 0.6411 0.1255 0.1515; 0.5998 0.1119 0.4009; 0.6471 0.0885 0.6437; 0.5963 0.1350 0.9010; 0.5967 0.3775 0.1480; 0.6789 0.3471 0.3819; 0.6050 0.3546 0.6451; 0.6495 0.3959 0.8991; 0.6528 0.6222 0.1335; 0.5892 0.5903 0.3830; 0.6630 0.5967 0.6232; 0.5878 0.6469 0.8740; 0.5827 0.8858 0.1711; 0.6404 0.8627 0.4173; 0.5754 0.8372 0.6700; 0.6583 0.9012 0.9305; 0.8904 0.1030 0.1283; 0.8548 0.1315 0.3850; 0.8981 0.1175 0.6398; 0.8406 0.1639 0.8742; 0.8522 0.3653 0.1291; 0.9271 0.3935 0.3627; 0.8555 0.3685 0.6276; 0.9135 0.4003 0.8720; 0.9062 0.6157 0.1416; 0.8417 0.6308 0.3893; 0.9086 0.6220 0.6422; 0.8423 0.6445 0.8814; 0.8292 0.8529 0.1724; 0.8926 0.8822 0.4099; 0.8332 0.8584 0.6752; 0.9106 0.8970 0.9092"}}, "notes_on_the_results": {"doubts": ["The cell that is listed as tetragonal is so only on average. It has distorted with the cell's own period, and only 61% of the Hf and Zr that could have eight bonds keep them. An undistorted tetragonal phase would lie higher."]}, "run_times": ["one phase's search with PET-MAD, and its r²SCAN+rVV10 relaxations in our DFT code, 20 runs (96 atoms): 151 to 1,563 s each on 8 vCPUs (AMD EPYC, AMD EPYC 9755, Intel Xeon, Intel Xeon 6975P-C).", "tighter r²SCAN+rVV10 relaxations of the phases in our DFT code, 10 runs (96 atoms): 52 to 94 s each on 8 vCPUs (AMD EPYC 9755, Intel Xeon 6975P-C).", "r²SCAN+rVV10 single points in our DFT code, with a search for lower electronic states and Bader charges (96 atoms): 1,178 s on 8 vCPUs (AMD EPYC 9755).", "the phases, bands and saddle relaxed again in r²SCAN, in our DFT code, with steps from PET-MAD (96 atoms): 184 s on 8 vCPUs (AMD EPYC 9755).", "tighter r²SCAN relaxations of the phases in our DFT code (96 atoms): 199 s on 8 vCPUs (AMD EPYC 9755).", "r²SCAN single points in our DFT code, with a search for lower electronic states (96 atoms): 253 s on 8 vCPUs (AMD EPYC 9755).", "the phases, bands and saddle relaxed again in PBEsol, in our DFT code, with steps from PET-MAD (96 atoms): 139 s on 8 vCPUs (AMD EPYC 9755).", "tighter PBEsol relaxations of the phases in our DFT code (96 atoms): 147 s on 8 vCPUs (AMD EPYC 9755).", "PBEsol single points in our DFT code, with a search for lower electronic states (96 atoms): 77 s on 8 vCPUs (AMD EPYC 9755).", "the phases, bands and saddle relaxed again in LDA, in our DFT code, with steps from PET-MAD (96 atoms): 133 s on 8 vCPUs (AMD EPYC 9755).", "tighter LDA relaxations of the phases in our DFT code (96 atoms): 94 s on 8 vCPUs (AMD EPYC 9755).", "LDA single points in our DFT code, with a search for lower electronic states (96 atoms): 60 s on 8 vCPUs (AMD EPYC 9755).", "HSE06 single points in our DFT code, with a search for lower electronic states (96 atoms): 26 s on one H100.", "r²SCAN+rVV10 single points in our DFT code, with a search for lower electronic states (96 atoms): 199 s on 8 vCPUs (AMD EPYC 9755)."]}